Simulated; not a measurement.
{"formula": "Nb2PS10", "space_group": "P2_12_12", "property": "electronic permittivity and Born charges", "method": {"name": "HSE06 perturbation theory, with the ions held, on the structure from r²SCAN+rVV10", "program": "dft", "known_error": "In our tests of HSE06 on 19 crystals without moments, the electronic permittivity was typically 2% from the measured one, and at worst 35% too low."}, "notes": ["The indices and the reflectance, at normal incidence, hold well below the gap and above the vibrations, and the polarisability is by Clausius and Mossotti's relation. A single permittivity is a mean over directions, and the single index and the reflectance follow from the mean electronic permittivity. The principal indices are listed lowest first, and the birefringence is their spread.", "Tensors have x along a and y in the plane of a and b, and a Born tensor is that of the atom at its site's listed position, with a row for each direction of the field. An element's sites are numbered in the structure's order.", "The structure's stability wasn't tested in HSE06.", "The remaining notes are on the crystal's structure and ground state.", "The gap in r²SCAN+rVV10 is typically 20 to 30% too narrow, by our tests."], "structure": {"cell": {"a": 12.991, "b": 13.84, "c": 7.195}, "sites": [["Nb", "4c", 0.0827, 0.2457, 0.4394], ["Nb", "4c", 0.2093, 0.748, 0.4314], ["P", "4c", 0.0571, 0.6539, 0.1226], ["S", "4c", 0.0601, 0.6187, 0.3997], ["S", "4c", 0.0663, 0.8128, 0.6464], ["S", "4c", 0.0655, 0.8765, 0.3901], ["S", "4c", 0.0716, 0.5327, 0.9455], ["S", "4c", 0.0736, 0.2718, 0.0804], ["S", "4c", 0.1508, 0.357, 0.6815], ["S", "4c", 0.1704, 0.1074, 0.596], ["S", "4c", 0.1902, 0.7238, 0.0713], ["S", "4c", 0.2001, 0.3869, 0.4196], ["S", "4c", 0.2211, 0.1325, 0.3328]], "relaxed_in": "r²SCAN+rVV10", "starting_structure": "a measured one from the Crystallography Open Database"}, "values": {"electronic_permittivity": 4.98, "refractive_index": 2.23, "principal_refractive_indices": [2.049, 2.068, 2.541], "birefringence": 0.492, "reflectance_below_the_gap": 0.145, "electronic_polarisability_Å3_per_formula_unit": 44.0, "electronic_permittivity_tensor": [[6.46, 0, 0], [0, 4.2, 0], [0, 0, 4.28]], "born_charges_e": [{"site": "Nb1", "mean": 1.43, "tensor": [[2.42, 0.46, 0.21], [0.08, 0.78, -0.31], [0.39, -0.09, 1.08]]}, {"site": "Nb2", "mean": 1.47, "tensor": [[2.54, -0.38, 0.26], [0.09, 0.83, 0.43], [0.24, 0.12, 1.05]]}, {"site": "P", "mean": 2.56, "tensor": [[3.16, 0.15, 0.27], [-0.18, 2.54, 1.34], [-0.01, 0.38, 1.96]]}, {"site": "S1", "mean": -0.99, "tensor": [[-1.31, -0.08, -0.11], [0.01, -0.69, -0.38], [-0.03, -0.28, -0.96]]}, {"site": "S2", "mean": -0.42, "tensor": [[-1.17, -0.01, -0.01], [-0.01, 0.03, -0.46], [0.04, -0.2, -0.11]]}, {"site": "S3", "mean": -0.64, "tensor": [[-1.55, -0.05, 0.02], [-0.02, -0.25, 0.3], [0.03, 0.01, -0.12]]}, {"site": "S4", "mean": -0.44, "tensor": [[-0.23, -0.05, -0.17], [0.14, -0.71, -0.45], [-0.11, -0.06, -0.37]]}, {"site": "S5", "mean": -1.1, "tensor": [[-1.32, 0.58, -0.14], [0.35, -0.65, 0.39], [-0.12, 0.16, -1.32]]}, {"site": "S6", "mean": -0.06, "tensor": [[-0.22, 0.2, -0.14], [0.27, -0.19, -0.52], [-0.18, -0.4, 0.22]]}, {"site": "S7", "mean": -0.32, "tensor": [[-0.41, -0.08, -0.01], [-0.15, -0.38, 0.6], [0.01, -0.01, -0.16]]}, {"site": "S8", "mean": -1.14, "tensor": [[-1.4, -0.66, -0.36], [-0.39, -0.74, -0.47], [-0.08, -0.15, -1.28]]}, {"site": "S9", "mean": -0.31, "tensor": [[-0.36, -0.06, -0.03], [-0.13, -0.42, 0.51], [0.01, -0.03, -0.16]]}, {"site": "S10", "mean": -0.05, "tensor": [[-0.17, 0.15, -0.18], [0.24, -0.15, -0.53], [-0.22, -0.32, 0.18]]}]}, "ground_state": {"method": "r²SCAN+rVV10", "program": "dft", "energy_above_hull_meV_per_atom": 0, "magnetic_order": "none"}, "notes_on_the_results": {"notes": ["Light that passes straight through the layers has indices of 2.049 and 2.541, which differ by 0.492."]}, "run_times": {"this_property": ["HSE06 single point (52 atoms, 4 k-points): 81 s on 16 vCPUs (Intel Xeon).", "HSE06 DFPT permittivity and Born charges with their ground state (52 atoms, 4 k-points, further k-points of its own for the field's response): 8.3 min on 32 vCPUs (AMD EPYC).", "Together these used 4.8 vCPU-hours."]}}